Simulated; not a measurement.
{"formula": "BiScO3", "space_group": "C2/c", "property": "point defect", "of": {"defect": "Ce on Bi's site"}, "method": {"name": "r²SCAN supercell at one k-point, searched from several starting structures in PBEsol, corrected for its size, and set against HSE06's band edges", "program": "VASP 6.6.1, with our DFT code for the band edges and the permittivity, and pydefect 0.10.1 for the correction", "known_error": "Levels of a 4f shell weren't checked against measurement, but in r²SCAN Eu's lay 1.1 and 2.9 eV nearer the valence band, in two crystals, than an empirical model of spectra puts them; formation energies were 0.5 eV off for Schottky and Frenkel pairs, nearly all in halides, and a like calculation of neutral oxygen vacancies was 0.8 eV off."}, "notes": ["The band edges are HSE06's, by our DFT code, 3.9 eV apart. Aligned by the mean electrostatic potential, HSE06's valence-band top lies 0.48 eV below r²SCAN's, and its conduction-band bottom 0.19 eV above r²SCAN's, whose gap is 3.21 eV with the supercell's settings. These values leave out spin–orbit coupling, which narrows the ground state's gap by 0.28 eV. Unless it is said below, a deep level stays put while those edges move, so its depth changes by that edge's shift.", "Only the nearest neighbours are listed, so longer bonds may be left out.", "The remaining notes are on the crystal's structure and ground state.", "With spin–orbit coupling a gap in r²SCAN is usually too narrow, so it needn't be nearer the real one than the gap without."], "caution": "Some of these results are doubtful; see the notes after them.", "structure": {"cell": {"a": 9.889, "b": 5.834, "c": 10.063, "beta": 108.47}, "sites": [["Bi", "8f", 0.1354, 0.1826, 0.6337], ["Sc", "4c", 0.25, 0.25, 0], ["Sc", "4e", 0, 0.2479, 0.25], ["O", "8f", 0.0809, 0.182, 0.082], ["O", "8f", 0.1474, 0.0317, 0.8344], ["O", "8f", 0.1602, 0.4642, 0.3673]], "relaxed_in": "r²SCAN", "starting_structure": "a calculated one from the Materials Project"}, "values": {"stable_charges": null, "transition_levels": null, "formation_energy_with_fermi_level_at_valence_band_top_eV": null, "formation_energy_with_fermi_level_in_mid_gap_eV": null}, "ground_state": {"method": "r²SCAN", "program": "our DFT code", "energy_above_hull_meV_per_atom": 25, "magnetic_order": "none"}, "notes_on_the_results": {"notes": ["Charges from +1 to −3 were calculated, in a supercell of 60 atoms whose images lie 9.9 Å apart. There, at one mean-value k-point, away from Γ, VASP relaxed 20 defect structures with PBEsol, and then, with r²SCAN, the best at each charge that the defect held. A relaxation stops, often at its first step in the second functional, once it is predicted to gain under 4 meV more in the first or 8 meV in the second, and that gain is counted. One that runs out of steps may have up to 50 meV left. The size correction (after Kumagai and Oba) uses a static permittivity of 22 to 55 by axis. Of two sites it is on the one that is lowest at a charge of +1, by 0.00 eV in PBEsol. Its other charges were started only there, and on another site its levels may differ.", "The defect's levels aren't settled, since at a charge of −2 and −3 the whole cell rearranged. Started from the same rearrangement, the perfect supercell gains nothing that matters in PBEsol, so the rearrangement is the defect's own, and reaches too far for this cell.", "The study goes on without counting those runs of the defect, so none of the numbers below is settled. As the Fermi level rises through the gap, the defect's charge goes from +1 to 0, then −2. (+1/0) lies 2.34 eV above the valence-band top and 1.55 eV below the conduction-band bottom. (0/−2) lies 3.57 eV above the valence-band top and 0.32 eV below the conduction-band bottom. It takes more than one electron at once (negative U), and there the charge −1 lies 0.77 eV higher. A missing state could only deepen the donor level.", "At a charge of +1, it has 5 O at 2.14 to 2.45 Å, where Bi had 4 O at 2.17 to 2.52 Å. At a charge of 0, with one unpaired electron and 97% of the atoms' spin on one Ce, it has 6 O at 2.32 to 2.74 Å, where Bi had 4 O at 2.17 to 2.52 Å. At a charge of −2, with one unpaired electron and 97% of the atoms' spin on one Ce, it has 8 O at 2.39 to 2.90 Å, where Bi had 5 O at 2.17 to 2.90 Å, and one O atom has moved 1.0 Å off its site.", "Formation energy, not settled: 0.59 eV with the Fermi level in mid-gap (−1.35 eV at the valence-band top and 0.35 eV at the conduction-band bottom), under the conditions of growth that favour the defect most, with chemical potentials, counted from the elements at 0 K, of −6.87 eV for Ce and 0.00 eV for Bi, in equilibrium with elemental Bi, solid Sc₂O₃ from the Materials Project and solid CeO₂ from the Materials Project. Where the energy is below zero, the defect would form until it had moved the Fermi level. These energies put the crystal 25 meV per atom above its competing phases of other formulas, which is within the functional's error, so it is taken as level with them, which narrows the chemical potentials' range or fixes them.", "At a charge of 0 the defect can capture a hole from the valence-band top, which frees 2.34 eV. Its luminescence isn't settled, since its levels aren't, so these numbers are only for information. The atoms then move, by 2.1 amu^½ Å in mass-weighted distance, and give 0.87 eV to phonons, so the emission peaks at 1.47 eV. Of that relaxation, 0.30 eV is the correction for the cell's size, mostly for the ions' polarisation beyond it. The motion and its forces are only those within the cell. By the forces that set off that motion, the phonons' mean energy is 49 meV, and so the Huang–Rhys factor is 18. That makes the band 0.49 eV wide at half its height in the cold, and 0.56 eV at 300 K. The two states' parabolas cross 0.63 eV up, which is the classical barrier to capture without light. Any error in HSE06's gap passes into these energies.", "At a charge of −2 and −3 at least one starting structure didn't settle, or rearranged the whole cell, and is left out. Where Ce has a partly filled d or f shell, its levels are less sure, since r²SCAN misplaces such a shell. Spin–orbit coupling is left out, though it is strong in the f shell of Ce.", "These further numbers aren't settled. States at a charge of −2 and −3 aren't counted, since the whole cell rearranged. If they are counted, then by r²SCAN's own states, at +1, 0, −1, −2 and −3, (0/−2) lies 0.46 eV below the conduction-band bottom, and (−2/−3) lies 0.07 eV below the conduction-band bottom.", "The remaining notes are on the crystal's structure and ground state.", "The crystal's relaxation began in space group Cc with 20 atoms in the primitive cell, and ended within 0.03 Å of the higher symmetry of space group C2/c.", "Without spin–orbit coupling, a wide gap in r²SCAN of an oxide of Bi is typically within about 10% of the measured edge of absorption."]}, "run_times": {"this_property": ["Our DFT code, r²SCAN single point (20 atoms, 32 k-points): 11 s on 4 vCPUs (AMD EPYC).", "Our DFT code, r²SCAN single point (20 atoms, 192 k-points): 18 s on 16 vCPUs (AMD EPYC).", "Our DFT code, HSE06 single point with band energies (20 atoms, 24 k-points, bands at 1 k-point): 76 s on 16 vCPUs (AMD EPYC).", "Our DFT code, r²SCAN single point with band energies (20 atoms, 64 k-points, bands at 4 k-points): 17 s on 4 vCPUs (AMD EPYC).", "Our DFT code, r²SCAN DFPT Γ-point phonons, permittivity and Born charges with their ground state (20 atoms, 32 k-points, further k-points of its own for the field's response): 2.5 min on 4 vCPUs (AMD EPYC 9R45).", "Our DFT code, r²SCAN DFPT Γ-point phonons with their ground state (20 atoms, 147 k-points): 7 s on one H100 GPU.", "pydefect, finite-size charge corrections, 24 runs: 2 to 4 s each on 4 vCPUs, summing to 67 s.", "Its runs, timed or not, include those on the perfect crystal, and any on an element, but not those behind its hull of competing phases."]}}